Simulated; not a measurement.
{"molecule": "Ru(EtCp)Me(CO)", "what": "How carbonyl(ethylcyclopentadienyl)(methyl)ruthenium ionises, takes up an electron and breaks into ions, in the gas", "formula": "C9H12ORu", "ligands": {"EtCp": "ethylcyclopentadienyl", "Me": "methyl", "CO": "carbonyl"}, "about": "Each species is calculated as one molecule in vacuum, in its lowest form found. Molecules are chosen to fill series, and some have never been made.", "series": ["The ions of Ru(EtCp)Me(CO)ₙ, in the gas", "Ions by the loss of EtCp from Ru(EtCp)Me(CO)ₙ, in the gas", "Ions by the loss of Me from Ru(EtCp)Me(CO)ₙ, in the gas"], "method": {"program": "PySCF 2.15.1, with density fitting. Our own code converges most of its orbitals, by direct minimisation, moves the atoms, and does some of its sums in a faster order.", "structures": "Relaxed in ωB97X-D3(BJ) and def2-TZVP (def2-SVP on C and H past 12 atoms), with core potentials beyond Kr, and with diffuse s and p functions for an anion. Differences of its forces gave the harmonic vibrations. Hirshfeld's charges and spins rest on spherical, spin-restricted Hartree–Fock atoms in their ground configurations, with fractional fillings.", "search": "A neutral's shapes, conformers and spins were searched with the learned potential OrbMol-v2, and then with DFT. Each ion was relaxed in its likely spins, first in def2-SVP, from the neutral's structure, from forms that the potential proposed and, with up to 8 atoms, from stretched and bent ones. It's the lowest form that any start reached, even if its bonds changed. Other isomers weren't searched for, and may lie lower.", "energies": "Differences of single points on those structures, with all electrons and scalar relativity (X2C), in x2c-TZVPPall with diffuse s, p and d functions (on H, x2c-TZVPall with a diffuse s). Each electronic state is the lowest found in ωB97X-D3(BJ), and the other methods start from it. Open shells are unrestricted, and so is a singlet where that was found to lower it. The main method is ωB97M-V, whose VV10 term is added after convergence, and B2GP-PLYP is a double hybrid. Each species has the spin that is lowest in ωB97M-V, unless all three other functionals put another lower. PBE0, and r²SCAN more so, tend to spread a hole or an extra electron too widely, which makes such ions too stable. An anion counts only if it holds its electron, in ωB97M-V and at its own structure, since the energy of one that doesn't depends on the basis.", "shared_terms": "Every method's value includes the same spin–orbit shift, from two-component X2C with Boettger's screening, in a split-valence basis, with 30% exact and 70% non-collinear Slater exchange, whose spin part is scaled where a transition metal's spin would otherwise change. In tests that scaling itself lowered a state by up to 0.14 eV (2% of an ionisation energy), and which states had it isn't recorded. The shift can also miss much of a degenerate level's lowering, which matters most in small radicals of heavy metals. Adiabatic values and thresholds are for 0 K, with the same unscaled zero-point energies. Vertical ones have none. An affinity is positive where the anion lies below the neutral.", "neutrals_whose_search_was_refined_in_PBE0-D3(BJ)_in_dft": ["Ru(EtCp)Me(CO)", "EtCp", "CH3", "CO"]}, "checks_against_measurements": ["On 24 measured vertical ionisation energies of transition metals' compounds (d⁰ and d¹⁰ halides and oxides, metallocenes and two carbonyls), ωB97M-V is off by a mean of 0.22 eV (2.3%), which passes the limit of 5% that was set beforehand, as do its trends. It had no case like this one, so this counts as unchecked.", "On 23 measured adiabatic ionisation energies of transition metals' compounds (small oxides, carbonyls, Cp compounds and three monofluorides), ωB97M-V is off by a mean of 0.22 eV (2.9%), which passes the limit of 5% that was set beforehand, as do its trends. It had no case like this one, so this counts as unchecked.", "On 36 measured adiabatic electron affinities of transition metals' compounds (mostly oxides and carbonyls, with only two halides), ωB97M-V is off by a mean of 0.20 eV (9.8%), which passes the limit of 12% that was set beforehand, as do its trends. It had no case like this one, so this counts as unchecked.", "On 14 measured vertical detachment energies (two thirds of them of metal halides' closed-shell anions), ωB97M-V is off by a mean of 0.13 eV (2.7%), but that is too few to judge. It gave no value for 1 more. Its mean signed error is -2.0%, and its largest is 0.22 eV. Its differences between related molecules are 17% off, and 5 of the 5 that are clearly not zero have the right sign. The other methods' mean errors are PBE0-D3(BJ) 11.1% on 14, r²SCAN-D4 15.0% on 14, B2GP-PLYP-D3(BJ) 5.4% on 14, CCSD(T) 1.2% on 14.", "On 16 measured thresholds of dissociative ionisation (of halomethanes, three hydrides and three carbonyls), ωB97M-V is off by a mean of 0.25 eV (2.1%), which passes the limit of 3% that was set beforehand, as do its trends. It had no case like this one, so this counts as unchecked.", "Vertical affinities and the other thresholds have no check of their own."], "check_of_the_search": "120 of these molecules, of up to 25 atoms, were drawn at random and calculated again from other starts, with twice the search. Of 63 main-group ones, 59 kept their ionisation energies and adiabatic affinity within 0.05 eV (about 0.5% of an ionisation energy), and in 1 a value changed by over 0.2 eV or only one search found the ion. Of 57 with a transition metal, 54 kept their ionisation energies and adiabatic affinity within 0.05 eV (about 0.5% of an ionisation energy), and in none a value changed by over 0.2 eV or only one search found the ion.", "check_in_a_second_code": "Psi4 1.11 repeated ωB97M-V's single points for 56 small molecules drawn at random, from its own first guess and with no search for the electronic state. Of 99 adiabatic ionisation energies and affinities, 88 agree within 0.02 eV (about 0.2% of an ionisation energy, or 1% of an affinity), and 9 differ by over 0.1 eV. In 8 of those Psi4's total energies are the higher, as they would be if it stopped in a higher state. The median difference is 0.3 meV. ", "doubts": ["Some of these results are doubtful; see the notes after them."], "ionisation": {"vertical_ionisation_energy": {"eV": {"ωB97M-V": 7.49, "PBE0-D3(BJ)": 7.41, "r²SCAN-D4": 7.41, "B2GP-PLYP-D3(BJ)": 7.58}, "agreement": "They agree on its sign, and span 0.17 eV (2% of ωB97M-V's).", "of_which_eV": {"spin–orbit": -0.01}}, "adiabatic_ionisation_energy": {"eV": {"ωB97M-V": 7.06, "PBE0-D3(BJ)": 7.02, "r²SCAN-D4": 7.02, "B2GP-PLYP-D3(BJ)": 7.14}, "agreement": "They agree on its sign, and span 0.12 eV (2% of ωB97M-V's).", "of_which_eV": {"zero-point": 0.03, "spin–orbit": 0.0}}, "the_ion's_relaxation_from_the_neutral's_structure_in_ωB97M-V_eV": -0.47, "the_orbital_that_is_emptied_in_ωB97M-V": {"percent_on": {"Ru 4d": 81, "C 2p": 11}, "rms_radius_Å": 1.4, "without_that_electron_it_is_a": "doublet"}}, "attachment": {"vertical_electron_affinity": {"eV": {"ωB97M-V": 0.8, "PBE0-D3(BJ)": 0.86, "r²SCAN-D4": 0.9, "B2GP-PLYP-D3(BJ)": 0.91}, "agreement": "They agree on its sign, and span 0.11 eV (14% of ωB97M-V's).", "of_which_eV": {"spin–orbit": -0.01}}, "adiabatic_electron_affinity": {"eV": {"ωB97M-V": 1.27, "PBE0-D3(BJ)": 1.29, "r²SCAN-D4": 1.37, "B2GP-PLYP-D3(BJ)": 1.34}, "agreement": "They agree on its sign, and span 0.10 eV (8% of ωB97M-V's).", "of_which_eV": {"zero-point": 0.07, "spin–orbit": 0.0}}, "anion's_vertical_detachment_energy": {"eV": {"ωB97M-V": 1.64, "PBE0-D3(BJ)": 1.67, "r²SCAN-D4": 1.68, "B2GP-PLYP-D3(BJ)": 1.72}, "agreement": "They agree on its sign, and span 0.08 eV (5% of ωB97M-V's).", "of_which_eV": {"spin–orbit": -0.01}}, "the_ion's_relaxation_from_the_neutral's_structure_in_ωB97M-V_eV": -0.4, "the_extra_electron's_orbital_in_the_relaxed_anion_in_ωB97M-V": {"percent_on": {"Ru 4d": 58, "C 2p": 30}, "rms_radius_Å": 1.8, "without_that_electron_it_is_a": "singlet"}}, "breaking": {"a_threshold_is": "The least energy that an electron has to bring, for two parts at rest in their lowest forms. An ion can appear later than that, since no barrier or rate of breaking is calculated, and attachment happens only at the molecule's resonances, which aren't calculated either. A negative threshold means that the step gives out energy. To break a bond into neutrals or an ion pair, an electron usually has to excite the molecule first, which can take several eV more than the energy given. Only the breaks that are listed were calculated, and another, such as one within a ligand or the loss of H2 or HX, may need less.", "breaks": [{"parts": [{"species": "RuMe(CO)", "name": "carbonyl(methyl)ruthenium", "spins": {"RuMe(CO)": "doublet", "RuMe(CO)⁺": "triplet", "RuMe(CO)⁻": "triplet"}, "in_ωB97M-V_eV": {"adiabatic ionisation energy": 7.4, "adiabatic electron affinity": 1.13}}, {"species": "EtCp", "name": "ethylcyclopentadienyl radical", "spins": {"EtCp": "doublet", "EtCp⁺": "triplet", "EtCp⁻": "singlet"}, "in_ωB97M-V_eV": {"adiabatic ionisation energy": 7.92, "adiabatic electron affinity": 1.67}}], "thresholds": [{"bond dissociation energy at 0 K": "Ru(EtCp)Me(CO) → RuMe(CO) + EtCp", "eV": {"ωB97M-V": 3.83, "PBE0-D3(BJ)": 3.67, "r²SCAN-D4": 3.64, "B2GP-PLYP-D3(BJ)": 4.1}, "agreement": "They agree on its sign, and span 0.46 eV (12% of ωB97M-V's).", "of_which_eV": {"zero-point": -0.16, "spin–orbit": -0.01}}, {"dissociative ionisation": "e⁻ + Ru(EtCp)Me(CO) → RuMe(CO)⁺ + EtCp + 2 e⁻", "eV": {"ωB97M-V": 11.23, "PBE0-D3(BJ)": 11.15, "r²SCAN-D4": 11.2, "B2GP-PLYP-D3(BJ)": 11.75}, "agreement": "They agree on its sign, and span 0.60 eV (5% of ωB97M-V's).", "of_which_eV": {"zero-point": -0.16, "spin–orbit": 0.0}, "dissociation_energy_of_Ru(EtCp)Me(CO)⁺_into_these_in_ωB97M-V_eV": 4.17}, {"dissociative ionisation": "e⁻ + Ru(EtCp)Me(CO) → RuMe(CO) + EtCp⁺ + 2 e⁻", "eV": {"ωB97M-V": 11.75, "PBE0-D3(BJ)": 11.49, "r²SCAN-D4": 11.4, "B2GP-PLYP-D3(BJ)": 11.91}, "agreement": "They agree on its sign, and span 0.51 eV (4% of ωB97M-V's).", "of_which_eV": {"zero-point": -0.14, "spin–orbit": -0.01}, "dissociation_energy_of_Ru(EtCp)Me(CO)⁺_into_these_in_ωB97M-V_eV": 4.69}, {"dissociative attachment": "e⁻ + Ru(EtCp)Me(CO) → RuMe(CO)⁻ + EtCp", "eV": {"ωB97M-V": 2.7, "PBE0-D3(BJ)": 2.52, "r²SCAN-D4": 2.49, "B2GP-PLYP-D3(BJ)": 2.88}, "agreement": "They agree on its sign, and span 0.39 eV (14% of ωB97M-V's).", "of_which_eV": {"zero-point": -0.23, "spin–orbit": -0.01}, "dissociation_energy_of_Ru(EtCp)Me(CO)⁻_into_these_in_ωB97M-V_eV": 3.97}, {"dissociative attachment": "e⁻ + Ru(EtCp)Me(CO) → RuMe(CO) + EtCp⁻", "eV": {"ωB97M-V": 2.16, "PBE0-D3(BJ)": 2.06, "r²SCAN-D4": 2.07, "B2GP-PLYP-D3(BJ)": 2.37}, "agreement": "They agree on its sign, and span 0.31 eV (14% of ωB97M-V's).", "of_which_eV": {"zero-point": -0.19, "spin–orbit": -0.01}, "dissociation_energy_of_Ru(EtCp)Me(CO)⁻_into_these_in_ωB97M-V_eV": 3.43}, {"ion pair": "e⁻ + Ru(EtCp)Me(CO) → RuMe(CO)⁺ + EtCp⁻ + e⁻", "eV": {"ωB97M-V": 9.56, "PBE0-D3(BJ)": 9.54, "r²SCAN-D4": 9.63, "B2GP-PLYP-D3(BJ)": 10.01}, "agreement": "They agree on its sign, and span 0.47 eV (5% of ωB97M-V's).", "of_which_eV": {"zero-point": -0.18, "spin–orbit": 0.0}}]}, {"parts": [{"species": "Ru(EtCp)(CO)", "name": "carbonyl(ethylcyclopentadienyl)ruthenium", "spins": {"Ru(EtCp)(CO)": "doublet", "Ru(EtCp)(CO)⁺": "singlet", "Ru(EtCp)(CO)⁻": "triplet"}, "in_ωB97M-V_eV": {"adiabatic ionisation energy": 6.21, "adiabatic electron affinity": 1.06}}, {"species": "CH3", "name": "methyl radical", "spins": {"CH3": "doublet", "CH3⁺": "singlet", "CH3⁻": "singlet"}, "in_ωB97M-V_eV": {"adiabatic ionisation energy": 9.74, "adiabatic electron affinity": 0.05}}], "thresholds": [{"bond dissociation energy at 0 K": "Ru(EtCp)Me(CO) → Ru(EtCp)(CO) + CH3", "eV": {"ωB97M-V": 2.52, "PBE0-D3(BJ)": 2.46, "r²SCAN-D4": 2.39, "B2GP-PLYP-D3(BJ)": 2.61}, "agreement": "They agree on its sign, and span 0.22 eV (9% of ωB97M-V's).", "of_which_eV": {"zero-point": -0.19, "spin–orbit": 0.0}}, {"dissociative ionisation": "e⁻ + Ru(EtCp)Me(CO) → Ru(EtCp)(CO)⁺ + CH3 + 2 e⁻", "eV": {"ωB97M-V": 8.73, "PBE0-D3(BJ)": 8.75, "r²SCAN-D4": 8.77, "B2GP-PLYP-D3(BJ)": 8.78}, "agreement": "They agree on its sign, and span 0.05 eV (1% of ωB97M-V's).", "of_which_eV": {"zero-point": -0.15, "spin–orbit": 0.0}, "dissociation_energy_of_Ru(EtCp)Me(CO)⁺_into_these_in_ωB97M-V_eV": 1.67}, {"dissociative ionisation": "e⁻ + Ru(EtCp)Me(CO) → Ru(EtCp)(CO) + CH3⁺ + 2 e⁻", "eV": {"ωB97M-V": 12.26, "PBE0-D3(BJ)": 12.46, "r²SCAN-D4": 12.55, "B2GP-PLYP-D3(BJ)": 12.38}, "agreement": "They agree on its sign, and span 0.29 eV (2% of ωB97M-V's).", "of_which_eV": {"zero-point": -0.14, "spin–orbit": 0.0}, "dissociation_energy_of_Ru(EtCp)Me(CO)⁺_into_these_in_ωB97M-V_eV": 5.2}, {"dissociative attachment": "e⁻ + Ru(EtCp)Me(CO) → Ru(EtCp)(CO)⁻ + CH3", "eV": {"ωB97M-V": 1.46, "PBE0-D3(BJ)": 1.3, "r²SCAN-D4": 1.11, "B2GP-PLYP-D3(BJ)": 1.26}, "agreement": "They agree on its sign, and span 0.35 eV (24% of ωB97M-V's).", "of_which_eV": {"zero-point": -0.24, "spin–orbit": 0.0}, "dissociation_energy_of_Ru(EtCp)Me(CO)⁻_into_these_in_ωB97M-V_eV": 2.73}, {"dissociative attachment": "e⁻ + Ru(EtCp)Me(CO) → Ru(EtCp)(CO) + CH3⁻", "eV": {"ωB97M-V": 2.47, "PBE0-D3(BJ)": 2.54, "r²SCAN-D4": 2.52, "B2GP-PLYP-D3(BJ)": 2.66}, "agreement": "They agree on its sign, and span 0.19 eV (8% of ωB97M-V's).", "of_which_eV": {"zero-point": -0.22, "spin–orbit": 0.0}, "dissociation_energy_of_Ru(EtCp)Me(CO)⁻_into_these_in_ωB97M-V_eV": 3.74}, {"ion pair": "e⁻ + Ru(EtCp)Me(CO) → Ru(EtCp)(CO)⁺ + CH3⁻ + e⁻", "eV": {"ωB97M-V": 8.68, "PBE0-D3(BJ)": 8.83, "r²SCAN-D4": 8.9, "B2GP-PLYP-D3(BJ)": 8.83}, "agreement": "They agree on its sign, and span 0.22 eV (3% of ωB97M-V's).", "of_which_eV": {"zero-point": -0.18, "spin–orbit": 0.0}}]}, {"parts": [{"species": "Ru(EtCp)Me", "name": "(ethylcyclopentadienyl)(methyl)ruthenium", "spins": {"Ru(EtCp)Me": "singlet", "Ru(EtCp)Me⁺": "doublet", "Ru(EtCp)Me⁻": "doublet"}, "in_ωB97M-V_eV": {"adiabatic ionisation energy": 6.75}}, {"species": "CO", "name": "carbon monoxide", "spins": {"CO": "singlet", "CO⁺": "doublet"}, "in_ωB97M-V_eV": {"adiabatic ionisation energy": 14.21}, "notes": ["No form of CO⁻ was found that holds its electron and lies less than 1 eV above CO, in ωB97X-D3(BJ) and without zero-point energy."]}], "thresholds": [{"bond dissociation energy at 0 K": "Ru(EtCp)Me(CO) → Ru(EtCp)Me + CO", "eV": {"ωB97M-V": 1.77, "PBE0-D3(BJ)": 2.09, "r²SCAN-D4": 2.3, "B2GP-PLYP-D3(BJ)": 2.13}, "agreement": "They agree on its sign, and span 0.53 eV (30% of ωB97M-V's).", "of_which_eV": {"zero-point": -0.12, "spin–orbit": 0.0}}, {"dissociative ionisation": "e⁻ + Ru(EtCp)Me(CO) → Ru(EtCp)Me⁺ + CO + 2 e⁻", "eV": {"ωB97M-V": 8.52, "PBE0-D3(BJ)": 8.75, "r²SCAN-D4": 8.87, "B2GP-PLYP-D3(BJ)": 8.92}, "agreement": "They agree on its sign, and span 0.40 eV (5% of ωB97M-V's).", "of_which_eV": {"zero-point": -0.11, "spin–orbit": -0.01}, "dissociation_energy_of_Ru(EtCp)Me(CO)⁺_into_these_in_ωB97M-V_eV": 1.46}, {"dissociative ionisation": "e⁻ + Ru(EtCp)Me(CO) → Ru(EtCp)Me + CO⁺ + 2 e⁻", "eV": {"ωB97M-V": 15.99, "PBE0-D3(BJ)": 16.07, "r²SCAN-D4": 16.13, "B2GP-PLYP-D3(BJ)": 16.16}, "agreement": "They agree on its sign, and span 0.17 eV (1% of ωB97M-V's).", "of_which_eV": {"zero-point": -0.12, "spin–orbit": 0.0}, "dissociation_energy_of_Ru(EtCp)Me(CO)⁺_into_these_in_ωB97M-V_eV": 8.93}, {"dissociative attachment": "e⁻ + Ru(EtCp)Me(CO) → Ru(EtCp)Me⁻ + CO", "eV": {"ωB97M-V": 1.39, "PBE0-D3(BJ)": 1.75, "r²SCAN-D4": 1.91, "B2GP-PLYP-D3(BJ)": 1.81}, "agreement": "They agree on its sign, and span 0.52 eV (37% of ωB97M-V's).", "of_which_eV": {"zero-point": -0.19, "spin–orbit": -0.02}, "dissociation_energy_of_Ru(EtCp)Me(CO)⁻_into_these_in_ωB97M-V_eV": 2.67}, {"ion pair": "e⁻ + Ru(EtCp)Me(CO) → Ru(EtCp)Me⁻ + CO⁺ + e⁻", "eV": {"ωB97M-V": 15.61, "PBE0-D3(BJ)": 15.72, "r²SCAN-D4": 15.75, "B2GP-PLYP-D3(BJ)": 15.84}, "agreement": "They agree on its sign, and span 0.23 eV (1% of ωB97M-V's).", "of_which_eV": {"zero-point": -0.19, "spin–orbit": -0.02}}]}], "notes": ["In ωB97M-V the lowest dissociative ionisation here is e⁻ + Ru(EtCp)Me(CO) → Ru(EtCp)Me⁺ + CO + 2 e⁻, at 8.52 eV. Another is lower in r²SCAN-D4 and B2GP-PLYP-D3(BJ).", "In ωB97M-V the lowest dissociative attachment here is e⁻ + Ru(EtCp)Me(CO) → Ru(EtCp)Me⁻ + CO, at 1.39 eV. Another is lower in PBE0-D3(BJ), r²SCAN-D4 and B2GP-PLYP-D3(BJ)."]}, "structures": [{"species": "Ru(EtCp)Me(CO)", "spin": "singlet", "in_ωB97X-D3(BJ)": {"parts": [{"part": "Ru", "count": 1, "Hirshfeld_charge_e": 0.33}, {"part": "EtCp", "count": 1, "distances_Å": {"Ru–C": [2.127, 2.158, 2.203, 2.234, 2.257]}, "Hirshfeld_charge_e": -0.02}, {"part": "Me", "count": 1, "distances_Å": {"Ru–C": 2.047}, "Hirshfeld_charge_e": -0.2}, {"part": "CO", "count": 1, "distances_Å": {"Ru–C": 1.874}, "Hirshfeld_charge_e": -0.1}], "angles_degrees": {"C–Ru–C": [92], "C–Ru–EtCp": [127, 131]}, "zero_point_energy_eV": 5.071, "atoms_Å": "Ru 0.000 0.000 0.000; C 2.060 0.781 0.002; C 1.202 1.618 -0.770; C 1.357 1.959 -2.226; C 0.038 2.174 -2.965; C 0.185 2.115 0.128; C 0.473 1.654 1.461; C 1.583 0.791 1.364; H 2.932 0.244 -0.371; H 1.934 1.156 -2.710; H 1.978 2.871 -2.293; H 0.221 2.397 -4.027; H -0.529 3.019 -2.544; H -0.591 1.274 -2.897; H -0.617 2.798 -0.147; H -0.101 1.876 2.359; H 2.013 0.220 2.188; C 0.001 -1.249 -1.622; H 0.182 -2.183 -1.025; H 0.851 -1.128 -2.313; H -0.916 -1.425 -2.203; C -1.869 -0.045 0.128; O -3.010 0.054 0.227"}}, {"species": "Ru(EtCp)Me(CO)⁺", "spin": "doublet", "⟨S²⟩_in_ωB97M-V": 0.76, "spins_relaxed": ["doublet", "quartet"], "starts_relaxed": {"by the learned potential": 36, "by DFT": 4}, "in_ωB97X-D3(BJ)": {"parts": [{"part": "Ru", "count": 1, "Hirshfeld_charge_e": 0.51, "Hirshfeld_spin": 0.76}, {"part": "EtCp", "count": 1, "distances_Å": {"Ru–C": [2.132, 2.18, 2.204, 2.261, 2.288]}, "Hirshfeld_charge_e": 0.41, "Hirshfeld_spin": 0.12}, {"part": "Me", "count": 1, "distances_Å": {"Ru–C": 2.039}, "Hirshfeld_charge_e": -0.01, "Hirshfeld_spin": 0.08}, {"part": "CO", "count": 1, "distances_Å": {"Ru–C": 1.93}, "Hirshfeld_charge_e": 0.09, "Hirshfeld_spin": 0.04}], "angles_degrees": {"C–Ru–C": [84], "C–Ru–EtCp": [120, 128]}, "zero_point_energy_eV": 5.099, "atoms_Å": "Ru 0.000 0.000 0.000; C 1.987 0.712 -0.634; C 0.930 1.251 -1.453; C 0.830 1.145 -2.947; C -0.585 1.040 -3.510; C 0.125 2.098 -0.581; C 0.683 2.062 0.717; C 1.805 1.172 0.694; H 2.781 0.051 -0.982; H 1.439 0.290 -3.279; H 1.325 2.047 -3.348; H -0.561 1.108 -4.606; H -1.239 1.849 -3.147; H -1.046 0.074 -3.252; H -0.739 2.685 -0.891; H 0.285 2.565 1.600; H 2.422 0.905 1.554; C 0.388 -1.764 -0.945; H 0.475 -2.253 0.064; H 1.354 -1.840 -1.458; H -0.390 -2.274 -1.526; C -1.797 -0.270 -0.649; O -2.837 -0.388 -1.077"}}, {"species": "Ru(EtCp)Me(CO)⁻", "spin": "doublet", "⟨S²⟩_in_ωB97M-V": 0.76, "starts_relaxed": {"by the learned potential": 32, "by DFT": 3}, "in_ωB97X-D3(BJ)": {"parts": [{"part": "Ru", "count": 1, "Hirshfeld_charge_e": 0.21, "Hirshfeld_spin": 0.79}, {"part": "EtCp", "count": 1, "distances_Å": {"Ru–C": [2.262, 2.274, 2.285, 2.305, 2.305]}, "Hirshfeld_charge_e": -0.51, "Hirshfeld_spin": 0.11}, {"part": "Me", "count": 1, "distances_Å": {"Ru–C": 2.118}, "Hirshfeld_charge_e": -0.35, "Hirshfeld_spin": 0.04}, {"part": "CO", "count": 1, "distances_Å": {"Ru–C": 1.812}, "Hirshfeld_charge_e": -0.36, "Hirshfeld_spin": 0.06}], "angles_degrees": {"C–Ru–C": [93], "C–Ru–EtCp": [129, 136]}, "zero_point_energy_eV": 4.997, "atoms_Å": "Ru 0.000 0.000 0.000; C 2.126 0.834 0.069; C 1.344 1.722 -0.737; C 1.586 2.015 -2.195; C 0.311 2.302 -2.988; C 0.329 2.280 0.091; C 0.468 1.713 1.402; C 1.590 0.830 1.397; H 2.984 0.259 -0.283; H 2.103 1.147 -2.638; H 2.284 2.870 -2.289; H 0.533 2.457 -4.058; H -0.195 3.208 -2.617; H -0.389 1.460 -2.882; H -0.429 2.999 -0.216; H -0.163 1.940 2.262; H 1.983 0.281 2.253; C -0.028 -1.194 -1.749; H 0.199 -2.245 -1.471; H 0.757 -0.879 -2.467; H -0.986 -1.222 -2.302; C -1.675 -0.508 0.470; O -2.775 -0.777 0.789"}}], "notes_on_the_results": {"doubts": ["ωB97M-V lies 0.35 eV outside the other functionals' range for e⁻ + Ru(EtCp)Me(CO) → Ru(EtCp)Me⁻ + CO (and over 0.3 eV for 1 more threshold), so the main value is unsure. In smaller compounds of transition metals where it did so, CCSD(T) usually lay towards the others.", "The methods disagree on the spin of RuMe(CO)⁻: the singlet is lower in B2GP-PLYP-D3(BJ), by up to 0.23 eV. The relaxed RuMe(CO)⁻ is taken as the triplet in every method.", "The methods disagree on the spin of EtCp⁺: the singlet is lower in ωB97M-V, by up to 0.08 eV. The relaxed EtCp⁺ is taken as the triplet in every method.", "The quartet of Ru(EtCp)Me⁻ lies too close to its doublet to be sure of its spin."]}, "run_times": ["ωB97X-D3(BJ) relaxations of a neutral species, with its vibrations, and its single points in four functionals and with spin–orbit coupling, and its ions at that structure, its Hartree–Fock orbitals and its dipole in small fields, in PySCF, 2 runs (19 to 23 atoms): 1,659 to 1,972 s each on 16 vCPUs (AMD EPYC).", "search over the ions' shapes, conformers and spins, with the learned potential OrbMol-v2, 6 runs (4 to 23 atoms): 24 to 225 s each on 4 vCPUs (AMD EPYC, Intel Xeon).", "ωB97X-D3(BJ) relaxations of a cation, with its vibrations, and its single points in four functionals and with spin–orbit coupling, in PySCF, 2 runs (19 to 23 atoms): 996 to 2,430 s each on 16 vCPUs (AMD EPYC).", "ωB97X-D3(BJ) relaxations of an anion, with its vibrations, and its single points in four functionals and with spin–orbit coupling, in PySCF, 2 runs (19 to 23 atoms): 2,461 to 3,064 s each on 16 vCPUs (AMD EPYC).", "search over shapes, conformers and spins, with the learned potential OrbMol-v2, 3 runs (7 to 21 atoms): 36 to 118 s each on 4 vCPUs (AMD EPYC).", "ωB97X-D3(BJ) relaxations of a neutral species, with its vibrations, and its single points in four functionals and with spin–orbit coupling, and its ions at that structure, its Hartree–Fock orbitals and its dipole in small fields, in PySCF, 3 runs (2 to 7 atoms): 21 to 1,208 s each on 4 vCPUs (AMD EPYC).", "ωB97X-D3(BJ) relaxations of a cation, with its vibrations, and its single points in four functionals and with spin–orbit coupling, in PySCF, 3 runs (2 to 7 atoms): 17 to 838 s each on 4 vCPUs (AMD EPYC, Intel Xeon).", "ωB97X-D3(BJ) relaxations of an anion, with its vibrations, and its single points in four functionals and with spin–orbit coupling, in PySCF, 2 runs (4 to 7 atoms): 29 to 1,191 s each on 4 vCPUs (AMD EPYC).", "ωB97X-D3(BJ) relaxations of a neutral species, with its vibrations, and its single points in four functionals and with spin–orbit coupling, and its ions at that structure, its Hartree–Fock orbitals and its dipole in small fields, in PySCF, 2 runs (16 to 21 atoms): 939 to 2,745 s each on 8 vCPUs (AMD EPYC).", "ωB97X-D3(BJ) relaxations of a cation, with its vibrations, and its single points in four functionals and with spin–orbit coupling, in PySCF, 2 runs (16 to 21 atoms): 622 to 1,706 s each on 8 vCPUs (AMD EPYC).", "ωB97X-D3(BJ) relaxations of an anion, with its vibrations, and its single points in four functionals and with spin–orbit coupling, in PySCF, 2 runs (16 to 21 atoms): 391 to 3,468 s each on 8 vCPUs (AMD EPYC, Intel Xeon).", "ωB97X-D3(BJ) relaxations of an anion, in PySCF (2 atoms): 14 s on 4 vCPUs (AMD EPYC)."]}